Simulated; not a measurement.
{"formula": "Li2ScNpO6", "space_group": "R3", "property": "refractive index and optical absorption", "method": {"name": "r²SCAN by independent particles, moved to HSE06's gap, without excitons, local fields, phonons or spin–orbit coupling", "program": "dft", "known_error": "In our tests on 54 crystals with direct gaps over 1.2 eV, it missed the refractive index measured below the gap by 3% on average, while Abbe numbers were about a quarter too high, and absorption near the edge was often only half the measured."}, "notes": ["The onsets share the error of HSE06's gap. In our three tests on gaps that end in an empty f level, HSE06 without spin–orbit coupling lay 0 to 1.1 eV above the measured optical gap.", "Coordinates of k are in the reciprocal axes of the conventional cell.", "The remaining notes are on the crystal's structure and ground state.", "Where empty 5f levels set the gap, that in r²SCAN can be far narrower than a hybrid functional's, and we haven't tested it against measurement.", "With spin–orbit coupling a gap in r²SCAN is usually too narrow, so it needn't be nearer the real one than the gap without."], "caution": "Some of these results are doubtful; see the notes after them.", "values": {"refractive_index_at_long_wavelengths": 2.18, "electronic_permittivity": 4.75, "refractive_index_at_589_nm": 2.28, "refractive_index_at_589_nm_by_polarisation": {"across c": 2.27, "along c": 2.28}, "birefringence_at_long_wavelengths": 0.008, "birefringence_at_589_nm": 0.004, "abbe_number": 15, "onset_of_direct_absorption_at_1_per_μm_eV": 2.96, "onset_above_band_gap_eV": 0.04, "onset_of_direct_absorption_at_10_per_μm_eV": 3.99, "direct_absorption_at_589_nm_per_μm": 0, "efficiency_of_an_ideal_solar_cell_0.5_μm_thick_by_direct_absorption_percent": 4.3}, "structure": {"cell": {"a": 5.252, "c": 14.225}, "sites": [["Li", "3a", 0, 0, 0], ["Li", "3a", 0, 0, 0.4888], ["Sc", "3a", 0, 0, 0.2108], ["Np", "3a", 0, 0, 0.7072], ["O", "9b", 0.0334, 0.3383, 0.7832], ["O", "9b", 0.0374, 0.6829, 0.288]], "relaxed_in": "r²SCAN", "starting_structure": "a calculated one from the Alexandria database"}, "ground_state": {"method": "r²SCAN", "program": "dft", "energy_above_hull_meV_per_atom": 67, "magnetic_order": "none"}, "notes_on_the_results": {"notes": ["Every transition is moved up by 1.68 eV, which makes the least direct gap 2.94 eV, as in HSE06. That is also its band gap, to within 0.02 eV.", "The transition across r²SCAN's least direct gap, at a point near k = (0.35, −0.05, 0.7), is forbidden or nearly so: its Kane energy 2|p|²/m is under 0.01 eV. No transition at that point up to 3.0 eV higher has a mean Kane energy of 1 eV.", "The polarisations' onsets lie close together: their spread, from where one reaches 1 per μm to where all do, is 0.02 eV.", "Up to 10 eV, the mean ε₂, smoothed by 0.1 eV, has 5 peaks, of which the lowest in energy and the most prominent are 0.38 at 3.1 eV, 6.4 at 4.6 eV, 4.3 at 6.2 eV and 6.5 at 7.6 eV.", "Sunlight (AM1.5G) offers 2.3 mA/cm² above the band gap of 2.92 eV, of which a film 500 nm thick on a mirror, with no reflection at its front, absorbs 1.8. With only the radiative loss of a perfect absorber with that gap, a film's efficiency would be 4.3%. That is as uncertain as the absorption near the edge.", "The shift exceeds the gap that it corrects, so the strength of the absorption near the edge is uncertain. With an empty 5f shell, the real absorption can begin far under HSE06's gap. UO₃'s begins about 1 eV under it (Wei et al., Chem. Sci. 16, 6744, 2025), and uranyl salts absorb from 2.5 eV (Skrodzki et al., Sci. Rep. 8, 11629, 2018), though our HSE06 gives UO₂F₂ a gap of 5.0 eV. If p, d or f levels of Np form a band edge, spin–orbit coupling mixes them, which can brighten a weak or forbidden transition, though not one that parity forbids. r²SCAN misplaces the f levels of Np, so the transitions from or to them are unreliable.", "Spin–orbit coupling, which is left out, narrows the least direct gap by 0.31 eV, and may move the onsets by as much. The Abbe number would be lower, with the edge so near to blue light. A solar cell's efficiency could be far from this one."]}, "run_times": {"this_property": ["HSE06 single point with band energies (10 atoms, 5×5×5 k-mesh, bands at 5 k-points): 99 s on 16 vCPUs (Intel Xeon).", "r²SCAN single point with independent-particle optics, 2 runs (10 atoms, 162 k-points): 29 s (1 k-point for the optics, 30 empty bands) and 28 min (44 empty bands, k·p interpolation between the k-points) on 4 vCPUs (Intel Xeon).", "Together these used 2.4 vCPU-hours."]}}